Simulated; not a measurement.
{"formula": "CoP3", "space_group": "Im-3", "property": "relaxed structure and ground state", "method": {"name": "rVV10", "program": "VASP 6.6.1", "in_general": "The crystal is relaxed with density functional theory in VASP, a plane-wave PAW code, using rVV10, a nonlocal van der Waals functional, with spin. DFT starts from a learned potential's guess (PET-MAD or PET-OMat) where that lies near the starting structure, and from the starting structure too where the guess goes far. A few collinear magnetic orders are tried wherever a moment survives, and the relaxation keeps the starting symmetry unless such an order lowers it. All this is at 0 K, for perfectly ordered crystals, without zero-point energy, spin–orbit coupling or a Hubbard U. VASP gives the energies, forces and stresses, and our own optimiser moves the atoms and the cell, with the stress corrected for the finite cutoff."}, "values": {"volume_Å3_per_atom": 14.86, "density_g_per_cm3": 4.24, "formation_energy_eV_per_atom": -0.449, "band_gap_eV": 0.0, "magnetic_order": "none"}, "structure": {"cell": {"a": 7.806}, "sites": [["Co", "8c", 0.25, 0.25, 0.25], ["P", "24g", 0, 0.1449, 0.348]], "relaxed_in": "rVV10", "starting_structure": "a measured one from the Crystallography Open Database", "before_relaxation": {"space_group": "Im-3", "cell": {"a": 7.711}, "sites": [["Co", "8c", 0.25, 0.25, 0.25], ["P", "24g", 0, 0.1451, 0.349]]}}, "measured": ["Measured at an unlisted temperature: a = 7.711 Å (Jeitschko et al., Zeitschrift für anorganische und allgemeine Chemie 626, 1112, 2000; COD 1526482). The relaxed volume is 3.7% larger. In the measured cell, the relaxed fractional coordinates put every atom within 0.01 Å of its measured place."], "notes_on_the_results": {"notes": ["Relaxed CoP₃: space group Im-3, 16 atoms in the primitive cell, 14.86 Å³ per atom, 4.24 g/cm³", "Neighbours: Co has 6 P at 2.25 Å [CoP₆ octahedron, angles 84 to 96°]. P has 2 Co at 2.25 Å and 2 P at 2.26 and 2.37 Å. The shortest Co–Co distance is 3.90 Å.", "Formation energy: −0.449 eV per atom, from ferromagnetic hcp Co (space group P6_3/mmc) and black P (space group Cmce; measured enthalpies start from red P or else from white P, which lies higher).", "Magnetism: no moments. No lower state came from starting with parallel spins.", "Band gap (rVV10): none, as the valence and conduction bands overlap, by at least 0.12 eV. The density of states at the Fermi level, averaged over about 0.1 eV, is 0.03 per eV per atom."]}, "run_times": {"this_calculation": ["VASP, rVV10 single point, 5 runs (16 atoms): from 34 s (5×5×5 k-mesh, light settings) to 82 s (6×6×6 k-mesh) on 32 vCPUs, summing to 4.7 min.", "The learned potential PET-OMat, finite-difference Hessian to precondition DFT's relaxation (16 atoms): 10 s on 4 vCPUs (Intel Xeon).", "VASP, rVV10 relaxation (16 atoms, 5×5×5 k-mesh, 4 steps): 2.8 min on 32 vCPUs (AMD EPYC).", "VASP, rVV10 single point with band energies (16 atoms, 6×6×6 k-mesh, bands at 160 k-points): 4.5 min on 32 vCPUs (AMD EPYC).", "Together these used 6.4 vCPU-hours."]}}